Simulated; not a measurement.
{"formula": "ScMo2Al", "space_group": "F-43m", "property": "relaxed structure and formation energy", "method": {"name": "r²SCAN", "program": "dft", "known_error": "On alloys and other crystals with few anions or none in our tests, it missed measured formation enthalpies by 0.05 eV per atom and volumes by 1.5% on average. Its competing phases and elements may have used any of our builds. Put on one zero, their energies agreed within 0.13 meV per atom in nine of ten, but about one magnetic run in fifty ended in another state."}, "notes": ["A learned potential took the relaxation's first steps, and DFT finished it. No distortion of lower symmetry was looked for, except any that an order of spins or orbitals brings, so the crystal may be unstable against one.", "The hull is built from a list of measured and predicted phases of these elements, in the same method. Most of those were relaxed by a learned potential and then loosely by DFT, which in a few left the potential's cell as it was.", "In our tests the cohesive energies of 22 transition metals missed by 0.4 eV per atom on average, and a compound carries its elements' errors in proportion.", "A label such as Mo1 counts that element's sites, in the structure's order.", "The formation energy is relative to hcp Sc (ferromagnetic in r²SCAN, unlike the real metal; the moments lower that metal by about 40 meV per Sc atom), bcc Mo and fcc Al.", "Our list of phases has no other structure of this formula, so none was compared."], "caution": "Some of these results are doubtful; see the notes after them.", "values": {"formation_energy_eV_per_atom": -0.199, "energy_above_hull_meV_per_atom": 70, "cohesive_energy_eV_per_atom": 4.92, "band_gap_eV": 0.0, "states_at_fermi_level_per_eV_per_atom": 0.04, "unenhanced_sommerfeld_coefficient_mJ_per_K2_per_mol_of_atoms": 0.1, "density_g_per_cm3": 6.64, "volume_Å3_per_atom": 16.49, "magnetic_order": "none", "dimensions_of_bonding": 3, "is_polar": false, "nearest_neighbours_Å": {"Mo–Mo": 2.78, "Sc–Al": 2.78, "Sc–Mo": 2.78}, "neighbours": {"Sc": "10 Mo (4 at 2.78 and 6 at 3.21 Å) and 4 Al at 2.78 Å", "Mo1": "4 Mo at 2.78 Å, 4 Al at 2.78 Å and 6 Sc at 3.21 Å", "Mo2": "4 Mo at 2.78 Å, 4 Sc at 2.78 Å and 6 Al at 3.21 Å", "Al": "4 Sc at 2.78 Å and 10 Mo (4 at 2.78 and 6 at 3.21 Å)"}, "lowest_mixture_of_other_formulas": [{"formula": "Mo3Al", "space_group": "Pm-3n", "share_of_atoms": 0.667, "formation_energy_eV_per_atom": -0.257, "structure_is_from": "the Materials Project"}, {"formula": "Sc3Al", "space_group": "P6_3/mmc", "share_of_atoms": 0.333, "formation_energy_eV_per_atom": -0.295, "structure_is_from": "the Materials Project"}], "energy_above_that_mixture_meV_per_atom": 70}, "structure": {"cell": {"a": 6.414}, "sites": [["Sc", "4a", 0, 0, 0], ["Mo", "4b", 0.5, 0.5, 0.5], ["Mo", "4c", 0.25, 0.25, 0.25], ["Al", "4d", 0.75, 0.75, 0.75]], "relaxed_in": "r²SCAN", "before_relaxation": {"source": "a calculated one from the Open Quantum Materials Database", "space_group": "F-43m", "cell": {"a": 6.435}, "sites": [["Sc", "4a", 0, 0, 0], ["Mo", "4b", 0.5, 0.5, 0.5], ["Mo", "4c", 0.25, 0.25, 0.25], ["Al", "4d", 0.75, 0.75, 0.75]]}}, "notes_on_the_results": {"notes": ["The states at the Fermi level are averaged over about 0.1 eV. Its bands overlap so little that this average may be what gives it most of them, so they and the Sommerfeld coefficient are only rough.", "No lower state came from starting with parallel spins.", "It has no gap, as the valence and conduction bands overlap, by at least 0.16 eV.", "Its bands, in r²SCAN, touch or overlap only slightly, and that functional can close a real gap."]}, "run_times": {"relaxation_and_ground_state": ["The learned potential PET-MAD, first guess at the structure, which DFT may not use (4 atoms): 12 s on 4 vCPUs (AMD EPYC).", "r²SCAN single point, 5 runs (4 atoms): from 4 s (8×8×8 k-mesh) to 10 s (5×5×5 k-mesh, spin-polarised) on 4 vCPUs, summing to 27 s.", "r²SCAN relaxation, 2 runs (4 atoms, 4 steps): 6 s (7×7×7 k-mesh) and 10 s (15×15×15 k-mesh) on 4 vCPUs.", "r²SCAN single point with band energies, 4 runs (4 atoms, 9×9×9 k-mesh): from 4 s (bands at 24 k-points) to 8 s (bands at 379 k-points) on 4 vCPUs (AMD EPYC), summing to 21 s.", "Together these used 5.1 vCPU-minutes."]}}